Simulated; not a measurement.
{"formula": "BaBiO3", "space_group": "C2/m", "property": "point defect", "of": {"defect": "Cl on O's site", "site": ["O", "8j", 0.0396, 0.2577, 0.3011]}, "method": {"name": "r²SCAN supercell at one k-point, searched from several starting structures in PBEsol, corrected for its size, and set against HSE06's band edges", "program": "VASP 6.6.1, with our DFT code for the band edges and the permittivity, and pydefect 0.10.1 for the correction", "known_error": "Twenty donors' levels were 0.15 eV from measured ones on average, but the seven deeper than 0.1 eV were 0.4 off and the worst 1.4; formation energies were 0.5 eV off for Schottky and Frenkel pairs, nearly all in halides, and a like calculation of neutral oxygen vacancies was 0.8 eV off."}, "notes": ["The band edges are HSE06's, by our DFT code, 0.7 eV apart. Aligned by the mean electrostatic potential, HSE06's valence-band top lies 0.32 eV below r²SCAN's, and its conduction-band bottom 0.09 eV above r²SCAN's, whose gap is 0.28 eV with the supercell's settings. These values leave out spin–orbit coupling, which narrows the ground state's gap by 0.07 eV. Unless it is said below, a deep level stays put while those edges move, so its depth changes by that edge's shift.", "Only the nearest neighbours are listed, so longer bonds may be left out."], "caution": "Some of these results are doubtful; see the notes after them.", "structure": {"cell": {"a": 10.641, "b": 6.15, "c": 6.207, "beta": 125.33}, "sites": [["Ba", "4i", 0.2489, 0, 0.7425], ["Bi", "2a", 0, 0, 0], ["Bi", "2d", 0, 0.5, 0.5], ["O", "4i", 0.2606, 0, 0.1886], ["O", "8j", 0.0396, 0.2577, 0.3011]], "relaxed_in": "r²SCAN", "starting_structure": "a measured one from the Crystallography Open Database"}, "values": {"stable_charges": null, "transition_levels": null, "formation_energy_with_fermi_level_at_valence_band_top_eV": null, "formation_energy_with_fermi_level_in_mid_gap_eV": null}, "ground_state": {"method": "r²SCAN", "program": "our DFT code", "energy_above_hull_meV_per_atom": 0, "magnetic_order": "none"}, "notes_on_the_results": {"notes": ["Charges from +1 to −1 were calculated, in a supercell of 60 atoms whose images lie 10.6 Å apart. There, at one mean-value k-point, away from Γ, VASP relaxed ten defect structures with PBEsol, and then, with r²SCAN, the best at each charge that the defect held. A relaxation stops, often at its first step in the second functional, once it is predicted to gain under 4 meV more in the first or 8 meV in the second, and that gain is counted. One that runs out of steps may have up to 50 meV left. The size correction (after Kumagai and Oba) uses a static permittivity of 30 to 40 by axis. Of two sites it is on the one that is lowest at a charge of +1, by 0.25 eV in PBEsol. Its other charges were started only there, and on another site its levels may differ.", "The defect's levels aren't settled, since at a charge of 0 the whole cell rearranged. Started from the same rearrangement, the perfect supercell gains nothing that matters in PBEsol, so the rearrangement is the defect's own, and reaches too far for this cell.", "The study goes on without counting those runs of the defect, so none of the numbers below is settled. As the Fermi level rises through the gap, the defect's charge goes from +1 to 0. (+1/0) isn't settled: at a charge of 0, a state that holds its electron may be missing. It isn't known whether the defect can turn negative.", "At a charge of +1, it has 2 Bi at 2.60 to 2.68 Å, 2 Ba at 2.99 to 3.05 Å and 1 O at 3.14 Å, where O had 2 Bi at 2.13 to 2.30 Å, 2 Ba at 2.81 to 2.84 Å and 1 O at 3.02 Å.", "Formation energy, not settled: 2.48 eV with the Fermi level in mid-gap (2.14 eV at the valence-band top and 2.82 eV or less at the conduction-band bottom), under the conditions of growth that favour the defect most, with chemical potentials, counted from the elements at 0 K, of −2.33 eV for Cl and −1.10 eV for O, in equilibrium with solid BaBiO₂Cl from the Materials Project.", "At a charge of 0 at least one starting structure didn't settle, or rearranged the whole cell, and is left out. Not every starting structure settled in the search for a distortion that traps an electron at a charge of +1, so a lower state at a charge of 0 may have been missed.", "These further numbers aren't settled. A state at a charge of 0 isn't counted, since the whole cell rearranged. If it is counted, then by r²SCAN's own states, at +1, 0 and −1, (+1/0) lies 0.15 eV inside the conduction band, and the uncounted state at a charge of 0 misses being stable by 0.15 eV.", "The remaining notes are on the crystal's structure and ground state.", "In r²SCAN, a gap as narrow as this crystal's is often half the real one, or less."]}, "run_times": {"this_property": ["Our DFT code, r²SCAN single point, 2 runs (10 atoms): 8 s (60 k-points) and 32 s (6×6×6 k-mesh) on 4 vCPUs (Intel Xeon).", "Our DFT code, HSE06 single point with band energies (10 atoms, 105 k-points, bands at 7 k-points): 82 s on 16 vCPUs (AMD EPYC).", "Our DFT code, r²SCAN single point with band energies (10 atoms, 5×5×5 k-mesh, bands at 4 k-points): 23 s on 4 vCPUs (Intel Xeon).", "Our DFT code, r²SCAN DFPT Γ-point phonons, permittivity and Born charges with their ground state (10 atoms, 5×5×5 k-mesh, 7×7×7 k-mesh for the density and further k-points of its own for the field's response): 50 s on 16 vCPUs (AMD EPYC).", "pydefect, finite-size charge corrections, 9 runs: 2 s each on 4 vCPUs (AMD EPYC), summing to 18 s.", "Its runs, timed or not, include those on the perfect crystal, and any on an element, but not those behind its hull of competing phases."]}}